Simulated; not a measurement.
{"material": "amorphous SiO₂/largely crystalline HfO₂ with an oxide layer of 75% Mg and 25% Zr", "family": "dipole layers between amorphous silica and largely crystalline hafnia", "design": {"dopant": "Zr", "codopant": "Mg", "share": 75}, "added_cations_1e14_per_cm2": {"Mg": 5.44, "Zr": 1.81}, "method": "Learned potentials made this structure. NEP89 quenched the two films, and PET-MAD relaxed them, and then, with every mass set to 25 u, melted the middle of the stack at 5000 K, held it at 3200 K for 4.5 ps, cooled it to 1400 K in 9 ps and then to 100 K, and relaxed it. r²SCAN at 500 eV (PAW, Γ point, dipole correction) then relaxed it for up to 12 steps, towards 0.12 eV/Å. Atoms tagged 0 stayed where the potentials put them, and those tagged 2 moved as one body. The undoped stacks' and crystalline oxides' values were calculated beforehand in the DFT code, with the same PAW files. A threshold shift is the vacuum step of a blank, which is the same stack with a layer of HfO₂, less this stack's.", "check_against_measurements": "This method missed its check: for six elements, differences between mean shifts were 0.32 V off, where 0.25 was allowed and predicting no change gives 0.44. That supports a large change's direction, and not its size. The other quantities are unchecked. No measured shift was compared for Zr.", "limits": "There is no silicon channel, gate metal or fixed charge, and the layer was put at the interface by hand. The potentials have no explicit long-range electrostatics. PET-MAD's energies favour large dipoles more than r²SCAN's do, so it probably exaggerates differences between layers. The slab's free faces can set its gap. The melt's height is fixed by an assumed volume for each oxide, which the added thickness mostly repeats.", "note": "This is one small glass. Its step scatters from glass to glass by 0.6 to 1.2 V, depending on the layer, so only the mean of many is a prediction. A state's shares are as the DFT code divides it among the atoms, and another division would give other shares.", "zero_of_the_shifts": "The blank only adds HfO₂ to HfO₂, which should shift nothing, yet its vacuum step lies 0.26 ± 0.05 V from that of the stack with no layer, for an unknown cause. So the zero of these shifts is unsure by about that much, and those from the blank were mostly more negative than the measured ones. This layer's mean shift is negative from the blank and positive from the stack with no layer, so the calculation doesn't show which way it moves a threshold.", "threshold_shift_of_all_cells_V": {"mean": -0.155, "standard_error": 0.074, "cells": 128, "mean_from_the_stack_with_no_layer": 0.11}, "r2SCAN": {"vacuum_step_hafnia_less_silica_eV": -0.684, "slab_gap_eV": 3.889, "highest_filled_state_shares": {"O": 0.96, "Si": 0.0, "Hf": 0.03, "Mg": 0.0, "Zr": 0.01}, "lowest_empty_state_shares": {"O": 0.37, "Si": 0.01, "Hf": 0.21, "Mg": 0.01, "Zr": 0.39}, "threshold_shift_V": -0.901, "largest_force_left_eV_per_angstrom": 0.119, "dopants": {"Mg": {"effective_coordination_number": 3.84, "oxygen_bond_angstrom": 1.986, "share_of_its_oxygens_on_Si": 0.76, "share_of_its_oxygens_on_Hf": 0.38}, "Zr": {"effective_coordination_number": 5.02, "oxygen_bond_angstrom": 2.071, "share_of_its_oxygens_on_Si": 0.33, "share_of_its_oxygens_on_Hf": 0.67}}, "Si_O_Si_bridges": 40, "oxygens_on_one_Si": 16, "O_O_bonds": 0}, "structure_from_the_learned_potentials": {"cell_angstrom": [10.5, 10.5, 28.0], "elements": "O O Si O O O O Si O O O Si O O O Si O Si Si O O O O O O O Si O Si Si O O O Si O O Si O Si O Si O O O O Si O O Si O Si O O O O Si O O Si O O Si Si O O Si Si O Si Si O O O Hf O Hf O Hf Hf Hf Hf Hf O O O O O Hf O O O O O O O Hf O Hf O Hf O Hf O O Hf O Hf O Hf O O O Hf O O O O Hf O O O O O Hf O Hf Hf O O O Hf O Hf O O O O Hf O Hf O O O O Mg O Zr O Mg Mg Mg Mg Zr Mg O O O O O O O O", "tags": "011101100111100111110100110110010101000001100110000011000111101100001101111222121222221211121211222122211122121111222122121211211211111122222121111111111111111111", "positions_angstrom": [[8.967, 6.445, 8.084], [9.581, 5.124, 13.737], [2.139, 3.586, 14.694], [5.028, 6.829, 9.615], [9.405, 0.626, 7.97], [8.673, 7.517, 12.699], [9.325, 4.967, 10.202], [9.169, 3.607, 6.215], [5.308, 5.463, 5.256], [6.152, 1.967, 10.718], [10.277, 10.456, 13.262], [9.18, 6.682, 14.108], [5.261, 7.304, 15.617], [7.286, 8.563, 7.848], [1.901, 3.538, 7.497], [0.716, 0.265, 11.978], [8.132, 0.414, 10.168], [2.037, 4.381, 8.9], [9.461, 10.416, 9.408], [2.85, 9.549, 9.646], [4.008, 9.13, 7.337], [3.65, 4.683, 9.009], [6.119, 5.39, 7.689], [0.86, 5.498, 8.757], [4.559, 10.392, 11.384], [9.084, 8.761, 17.33], [3.455, 10.267, 8.332], [7.353, 5.286, 12.067], [3.258, 9.358, 11.209], [6.698, 5.622, 6.137], [3.082, 10.198, 5.175], [0.141, 0.14, 10.475], [2.336, 0.606, 7.508], [7.543, 0.683, 15.812], [7.866, 4.524, 5.79], [0.777, 2.759, 15.28], [9.377, 0.523, 6.343], [7.292, 7.122, 5.781], [1.704, 3.716, 5.894], [3.676, 7.601, 5.041], [1.979, 0.696, 5.914], [2.026, 9.828, 12.115], [6.03, 7.381, 12.139], [3.804, 6.419, 7.221], [4.608, 0.813, 8.855], [2.266, 2.878, 11.616], [7.176, 0.197, 12.541], [8.884, 2.026, 5.891], [8.414, 7.812, 8.758], [9.402, 3.874, 7.8], [4.685, 5.792, 8.412], [0.396, 0.261, 5.766], [8.344, 2.525, 12.0], [2.481, 3.506, 13.098], [2.661, 4.949, 5.332], [9.754, 5.168, 8.705], [0.123, 4.007, 5.533], [5.28, 2.539, 13.174], [7.553, 1.287, 11.408], [4.552, 5.24, 11.652], [7.757, 7.428, 10.202], [7.172, 8.71, 6.214], [7.525, 6.834, 11.652], [3.6, 2.242, 10.949], [8.358, 9.813, 5.845], [4.127, 9.036, 5.72], [3.829, 6.07, 5.638], [2.122, 2.226, 5.338], [4.724, 6.734, 11.223], [4.728, 1.228, 10.423], [5.762, 9.239, 5.548], [9.593, 8.836, 9.089], [7.332, 6.565, 18.004], [5.395, 3.236, 14.96], [6.152, 1.304, 15.304], [3.845, 9.389, 21.424], [0.344, 5.507, 22.904], [2.092, 1.552, 22.527], [4.067, 9.05, 15.907], [7.341, 4.145, 21.434], [5.62, 5.401, 18.74], [2.094, 6.804, 22.532], [9.084, 5.555, 20.952], [7.346, 7.952, 22.959], [9.081, 0.304, 20.941], [0.343, 7.95, 22.955], [3.896, 9.628, 19.404], [0.343, 4.141, 21.429], [7.296, 9.624, 19.379], [0.957, 10.091, 16.563], [5.245, 1.925, 18.449], [5.596, 8.274, 21.143], [3.577, 7.83, 11.56], [2.092, 5.554, 20.949], [2.008, 8.177, 18.232], [0.571, 8.146, 16.707], [7.341, 2.7, 22.956], [7.343, 9.39, 21.424], [9.09, 3.028, 21.14], [8.989, 5.47, 18.752], [9.092, 8.274, 21.14], [0.342, 9.39, 21.426], [7.338, 0.258, 22.898], [9.883, 1.661, 18.151], [7.312, 8.042, 16.56], [0.314, 9.713, 19.328], [9.089, 1.554, 22.526], [5.592, 3.028, 21.143], [2.171, 10.268, 18.558], [5.595, 5.556, 20.95], [5.794, 9.149, 17.152], [5.119, 4.394, 17.015], [0.552, 3.125, 17.784], [3.654, 0.098, 17.149], [3.845, 0.255, 22.897], [2.095, 3.025, 21.137], [0.344, 2.698, 22.95], [9.044, 10.424, 18.71], [5.59, 0.305, 20.939], [3.844, 7.949, 22.954], [7.353, 4.364, 19.299], [2.094, 8.275, 21.14], [2.215, 4.675, 17.546], [5.595, 6.804, 22.537], [2.087, 1.924, 18.327], [3.763, 2.948, 17.814], [5.591, 1.55, 22.527], [4.691, 5.058, 14.459], [3.992, 4.233, 19.37], [0.335, 0.257, 22.897], [5.564, 0.018, 18.658], [9.414, 4.315, 17.002], [2.102, 6.228, 18.872], [2.543, 7.656, 15.809], [7.25, 3.972, 14.958], [0.203, 4.301, 19.331], [7.34, 5.508, 22.914], [9.092, 6.805, 22.536], [3.84, 2.697, 22.956], [3.843, 4.141, 21.431], [2.09, 0.302, 20.944], [3.368, 2.914, 15.626], [3.843, 5.507, 22.906], [4.019, 6.558, 18.156], [5.45, 0.552, 13.443], [7.78, 6.749, 14.958], [3.62, 5.891, 15.989], [1.139, 1.811, 12.056], [8.527, 9.571, 13.35], [5.845, 3.834, 11.84], [0.219, 0.735, 15.122], [6.017, 6.376, 14.05], [9.085, 3.637, 15.166], [9.042, 4.268, 11.854], [7.744, 9.674, 15.158], [0.126, 6.598, 18.132], [10.252, 7.543, 14.905], [1.679, 3.737, 10.376], [1.981, 5.132, 15.02], [4.271, 9.806, 14.222], [7.53, 0.651, 17.414], [8.859, 1.563, 15.289]]}, "structure_after_r2SCAN": {"cell_angstrom": [10.5, 10.5, 28.0], "elements": "O O Si O O O O Si O O O Si O O O Si O Si Si O O O O O O O Si O Si Si O O O Si O O Si O Si O Si O O O O Si O O Si O Si O O O O Si O O Si O O Si Si O O Si Si O Si Si O O O Hf O Hf O Hf Hf Hf Hf Hf O O O O O Hf O O O O O O O Hf O Hf O Hf O Hf O O Hf O Hf O Hf O O O Hf O O O O Hf O O O O O Hf O Hf Hf O O O Hf O Hf O O O O Hf O Hf O O O O Mg O Zr O Mg Mg Mg Mg Zr Mg O O O O O O O O", "tags": "011101100111100111110100110110010101000001100110000011000111101100001101111222121222221211121211222122211122121111222122121211211211111122222121111111111111111111", "positions_angstrom": [[8.967, 6.445, 8.084], [9.531, 5.036, 13.67], [2.104, 3.489, 14.624], [5.02, 6.835, 9.601], [9.405, 0.626, 7.97], [8.649, 7.425, 12.643], [9.306, 4.973, 10.196], [9.169, 3.607, 6.215], [5.308, 5.463, 5.256], [6.166, 1.938, 10.697], [10.223, 10.378, 13.164], [9.145, 6.591, 14.047], [5.209, 7.208, 15.534], [7.286, 8.563, 7.848], [1.901, 3.538, 7.497], [0.697, 0.234, 11.924], [8.158, 0.384, 10.183], [2.033, 4.375, 8.894], [9.471, 10.405, 9.395], [2.853, 9.537, 9.637], [4.008, 9.13, 7.337], [3.644, 4.683, 8.997], [6.119, 5.39, 7.689], [0.86, 5.498, 8.757], [4.56, 10.37, 11.372], [9.039, 8.647, 17.238], [3.455, 10.267, 8.332], [7.291, 5.215, 11.995], [3.253, 9.348, 11.202], [6.698, 5.622, 6.137], [3.082, 10.198, 5.175], [0.198, 0.15, 10.393], [2.336, 0.606, 7.508], [7.502, 0.573, 15.721], [7.866, 4.524, 5.79], [0.742, 2.654, 15.18], [9.377, 0.523, 6.343], [7.292, 7.122, 5.781], [1.704, 3.716, 5.894], [3.676, 7.601, 5.041], [1.979, 0.696, 5.914], [2.016, 9.821, 12.094], [6.013, 7.338, 12.108], [3.804, 6.419, 7.221], [4.608, 0.813, 8.855], [2.241, 2.83, 11.574], [7.143, 0.143, 12.509], [8.884, 2.026, 5.891], [8.414, 7.812, 8.758], [9.402, 3.874, 7.8], [4.685, 5.792, 8.412], [0.396, 0.261, 5.766], [8.38, 2.456, 12.023], [2.477, 3.46, 13.038], [2.661, 4.949, 5.332], [9.754, 5.168, 8.705], [0.123, 4.007, 5.533], [5.265, 2.464, 13.1], [7.55, 1.251, 11.414], [4.49, 5.231, 11.612], [7.726, 7.415, 10.174], [7.172, 8.71, 6.214], [7.495, 6.769, 11.6], [3.581, 2.206, 10.908], [8.358, 9.813, 5.845], [4.127, 9.036, 5.72], [3.829, 6.07, 5.638], [2.122, 2.226, 5.338], [4.697, 6.727, 11.202], [4.735, 1.205, 10.42], [5.762, 9.239, 5.548], [9.597, 8.824, 9.093], [7.282, 6.448, 17.907], [5.368, 3.139, 14.891], [6.11, 1.208, 15.229], [3.805, 9.261, 21.311], [0.303, 5.379, 22.791], [2.052, 1.424, 22.414], [4.017, 8.954, 15.824], [7.3, 4.017, 21.321], [5.586, 5.268, 18.636], [2.053, 6.676, 22.419], [9.043, 5.427, 20.839], [7.305, 7.824, 22.845], [9.041, 0.176, 20.828], [0.303, 7.822, 22.841], [3.86, 9.522, 19.292], [0.302, 4.013, 21.316], [7.257, 9.486, 19.265], [0.897, 9.991, 16.479], [5.231, 1.818, 18.332], [5.556, 8.146, 21.03], [3.556, 7.817, 11.545], [2.052, 5.426, 20.835], [1.979, 8.072, 18.132], [0.529, 8.042, 16.634], [7.3, 2.572, 22.843], [7.302, 9.262, 21.311], [9.049, 2.9, 21.027], [8.946, 5.35, 18.639], [9.052, 8.146, 21.027], [0.302, 9.262, 21.312], [7.297, 0.13, 22.785], [9.842, 1.555, 18.058], [7.259, 7.951, 16.488], [0.272, 9.587, 19.218], [9.048, 1.426, 22.413], [5.551, 2.9, 21.029], [2.13, 10.17, 18.462], [5.554, 5.428, 20.837], [5.736, 9.054, 17.059], [5.073, 4.27, 16.916], [0.509, 3.012, 17.681], [3.592, 0.022, 17.043], [3.804, 0.127, 22.784], [2.054, 2.897, 21.024], [0.303, 2.57, 22.836], [9.009, 10.308, 18.61], [5.55, 0.177, 20.825], [3.803, 7.821, 22.841], [7.317, 4.242, 19.184], [2.053, 8.147, 21.027], [2.176, 4.556, 17.462], [5.554, 6.676, 22.424], [2.042, 1.822, 18.242], [3.724, 2.813, 17.713], [5.55, 1.422, 22.414], [4.66, 4.954, 14.376], [3.964, 4.094, 19.266], [0.294, 0.129, 22.784], [5.534, -0.085, 18.57], [9.38, 4.203, 16.891], [2.064, 6.114, 18.769], [2.502, 7.547, 15.724], [7.213, 3.893, 14.904], [0.147, 4.174, 19.226], [7.299, 5.38, 22.801], [9.051, 6.677, 22.423], [3.799, 2.569, 22.843], [3.803, 4.013, 21.318], [2.05, 0.174, 20.831], [3.327, 2.8, 15.532], [3.802, 5.379, 22.793], [3.978, 6.432, 18.062], [5.415, 0.468, 13.401], [7.744, 6.663, 14.89], [3.579, 5.795, 15.906], [1.105, 1.781, 12.034], [8.488, 9.473, 13.27], [5.76, 3.808, 11.79], [0.182, 0.636, 15.035], [5.978, 6.282, 13.986], [9.041, 3.516, 15.066], [9.01, 4.217, 11.822], [7.688, 9.565, 15.069], [0.088, 6.478, 18.028], [10.228, 7.446, 14.825], [1.657, 3.686, 10.333], [1.943, 5.032, 14.956], [4.234, 9.697, 14.132], [7.494, 0.53, 17.32], [8.818, 1.448, 15.202]]}, "run_times": ["melt and quench of 2 cells with the learned potential PET-MAD, 64 runs (162 atoms): 2,016 to 4,498 s each on 4 vCPUs (AMD EPYC, Intel Xeon).", "r²SCAN relaxation, 128 runs (162 atoms): 100 to 1,011 s each on 16 vCPUs (AMD EPYC, Intel Xeon).", "HSE06 single point, 4 runs (162 atoms): 415 to 846 s each on 16 vCPUs (AMD EPYC, Intel Xeon)."]}